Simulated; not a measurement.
{"formula": "Rb2UPu2Se6", "space_group": "C2/m", "property": "relaxed structure and formation energy", "method": {"name": "r²SCAN+rVV10", "program": "dft", "known_error": "On compounds of Pa to Cm in our tests, with or without rVV10, it missed over 50 measured formation enthalpies by 0.07 to 0.08 eV per atom and 147 volumes by 2.2% on average."}, "notes": ["A learned potential took the relaxation's first steps, and DFT finished it. No distortion of lower symmetry was looked for, except any that an order of spins or orbitals brings, so the crystal may be unstable against one.", "The values with spin–orbit coupling rest on a further run, with no atom moved and the spins started along c. All the others leave it out. With Pa to Cm we haven't tested the coupling's effect on the formation energy against measurement, and it can differ much between functionals and between programs.", "The hull is built from a list of measured and predicted phases of these elements, in the same method. Most of those were relaxed by a learned potential and then loosely by DFT, which in a few left the potential's cell as it was.", "In our tests the cohesive energies of Th to Cm missed by up to 1 eV per atom.", "The density takes Pu's mass number as 244.", "A label such as Se1 counts that element's sites, in the structure's order.", "The formation energy is relative to bcc Rb, α-U, distorted δ-Pu (not its usual form, antiferromagnetic in r²SCAN+rVV10, unlike the real metal) and trigonal Se.", "Our list of phases has no other structure of this formula, so none was compared.", "A partly filled 5f shell has several states in r²SCAN, and a calculation can end in one that is up to 0.1 eV per atom above the lowest, with another gap and another ranking of the magnetic orders.", "The moments on uranium and plutonium are the spins alone, without the orbital moment, which opposes the spin and is usually as large or larger. The real moments on uranium and plutonium, and their order, may be quite different, or they may vanish. With five 5f electrons plutonium's real moment is about 1 μB at most, and with six it is zero, so a larger spin here doesn't mean a larger real moment.", "Uranium and plutonium have no stable isotopes, so this crystal is radioactive.", "r²SCAN+rVV10 can choose the wrong magnetic order, or give one to a crystal that really has none."], "caution": "Some of these results are doubtful; see the notes after them.", "values": {"formation_energy_eV_per_atom": -1.737, "energy_above_hull_meV_per_atom": 8, "cohesive_energy_eV_per_atom": 4.58, "band_gap_eV": 0.39, "gap_is_direct": false, "least_direct_gap_eV": 0.47, "density_g_per_cm3": 6.1, "volume_Å3_per_atom": 33.91, "magnetic_order": "ferromagnetic", "kind_of_order_is_decided_in_this_method": false, "net_moment_μB_per_formula_unit": 12.0, "formation_energy_with_spin_orbit_eV_per_atom": -1.725, "band_gap_with_spin_orbit_eV": 0.36, "dimensions_of_bonding": 3, "is_polar": false, "nearest_neighbours_Å": {"U–Se": 2.84, "Pu–Se": 2.91, "Rb–Se": 3.45}, "neighbours": {"Rb": "6 Se (4 at 3.45 and 2 at 3.47 Å) [RbSe₆ octahedron, angles 74 to 105°]", "U": "6 Se (4 at 2.84 and 2 at 2.87 Å) [USe₆ octahedron, angles 87 to 93°]", "Pu": "6 Se (2 at 2.91, 2 at 2.92 and 2 at 2.94 Å) [PuSe₆ octahedron, angles 83 to 95°]", "Se1": "1 U at 2.87 Å, 2 Pu at 2.91 Å and 2 Rb at 3.45 Å", "Se2": "1 U at 2.84 Å, 2 Pu at 2.92 and 2.94 Å and 2 Rb at 3.45 and 3.47 Å"}, "lowest_mixture_of_other_formulas": [{"formula": "RbPuSe2", "space_group": "R-3m", "share_of_atoms": 0.485, "formation_energy_eV_per_atom": -1.82, "structure_is_by_analogy": true}, {"formula": "Rb2U2Se5", "space_group": "Cmce", "share_of_atoms": 0.273, "formation_energy_eV_per_atom": -1.573, "structure_is_from": "Alexandria"}, {"formula": "UPu2Se5", "space_group": "Pnma", "share_of_atoms": 0.242, "formation_energy_eV_per_atom": -1.79, "structure_is_by_analogy": true}], "energy_above_that_mixture_meV_per_atom": 8}, "structure": {"cell": {"a": 7.367, "b": 12.716, "c": 8.338, "beta": 107.24}, "sites": [["Rb", "4g", 0, 0.1699, 0], ["U", "2c", 0, 0, 0.5], ["Pu", "4h", 0, 0.3351, 0.5], ["Se", "4i", 0.2611, 0, 0.3037], ["Se", "8j", 0.228, 0.1623, 0.6936]], "relaxed_in": "r²SCAN+rVV10", "before_relaxation": {"source": "a calculated one from the Alexandria database", "space_group": "C2/m", "cell": {"a": 7.339, "b": 12.661, "c": 8.507, "beta": 106.92}, "sites": [["Rb", "4g", 0, 0.1688, 0], ["U", "2c", 0, 0, 0.5], ["Pu", "4h", 0, 0.3337, 0.5], ["Se", "4i", 0.2593, 0, 0.3101], ["Se", "8j", 0.2266, 0.1625, 0.6901]]}}, "notes_on_the_results": {"notes": ["Through its 6 Se, U shares edges with 6 Pu. Through its 6 Se, Pu shares edges with 3 U and 3 Pu. That count leaves out Rb.", "The magnetic order is undecided, since the lowest states are too close to rank with confidence.", "The band gap is indirect, from a point near k = (0.66, 0, −0.19) to a point near k = (0.01, 0.52, 0.49). Both edges of the gap belong to the majority spin. The least direct gap within one spin lies at a point near k = (0.67, 0.11, −0.33). r²SCAN puts the filled 5f levels of uranium and plutonium too high and the empty ones too low, so the real gap may be much wider than r²SCAN's. Here k is in the reciprocal axes of the conventional cell.", "Spin–orbit coupling changes the gap by at most a third, and on average narrows the direct gaps by under a third of the least one, so the bands are taken not to be inverted by it."]}, "run_times": {"relaxation_and_ground_state": ["The learned potential PET-OMat, first guess at the structure, which DFT may not use (11 atoms): 11 s on 4 vCPUs (AMD EPYC).", "r²SCAN+rVV10 single point (11 atoms, 24 k-points, spin-polarised): 8.6 min on 4 vCPUs (Intel Xeon).", "r²SCAN+rVV10 single point, 19 runs (spin-polarised): from 50 s (22 atoms, 24 k-points, light settings) to 23 min (22 atoms, 32 k-points, light settings) on 16 vCPUs, summing to 92 min.", "r²SCAN+rVV10 single point (22 atoms, 72 k-points, spin-polarised): 21 min on 32 vCPUs (Intel Xeon).", "r²SCAN+rVV10 relaxation, 2 runs (11 atoms, spin-polarised): 5.5 min (100 k-points, 2 steps) and 6.5 min (48 k-points, 7 steps) on 16 vCPUs (Intel Xeon).", "r²SCAN+rVV10 relaxation, 2 runs (22 atoms, spin-polarised, 5 steps): 30 min (32 k-points) and 45 min (72 k-points) on 32 vCPUs (Intel Xeon).", "r²SCAN+rVV10 relaxation, with its SCF unconverged, 2 runs (22 atoms, spin-polarised): 7.1 min (32 k-points) and 8.0 min (72 k-points) on 16 vCPUs (Intel Xeon).", "r²SCAN+rVV10 single point, with its SCF unconverged (22 atoms, 72 k-points, spin-polarised): 8.8 min on 16 vCPUs (Intel Xeon).", "r²SCAN+rVV10 single point with band energies, 3 runs (11 atoms, spin-polarised): from 2.2 min (32 k-points, bands at 17 k-points) to 12 min (144 k-points, bands at 137 k-points) on 16 vCPUs (Intel Xeon), summing to 25 min.", "r²SCAN+rVV10+SOC single point with band energies, 2 runs (11 atoms, 32 k-points): 6.6 min (bands at 17 k-points) and 17 min (with a search for the band edges over many further k-points) on 16 vCPUs (Intel Xeon).", "Together these used 99 vCPU-hours."]}}